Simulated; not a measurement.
{"formula": "Mg8Ni2In", "space_group": "C2/m", "property": "electric field gradients and quadrupole couplings", "method": {"name": "r²SCAN", "program": "our DFT code", "known_error": "In our tests on 74 crystals, 83 quadrupole couplings of various elements lay typically 10% from the measured ones, and within 25% four times in five, though small ones can be far off."}, "notes": ["The gradients are for atoms at rest. Vzz is the tensor's principal value of largest size. A coupling is the size of eQVzz/h, for the isotope's tabulated quadrupole moment Q (Stone, IAEA, INDC(NDS)-0833, 2021). A site's number counts its element's sites in the structure's order.", "Spin–orbit coupling is left out, which can move the gradients at and beside In. In our tests it moved some heavy elements' by next to nothing, and Bi's in Bi₂Se₃ by over half.", "The gradient at Ni is less sure than the known error says. In our repeats of gradients over 0.3 × 10²¹ V/m² that passed our other checks, our DFT code's and VASP's sizes differed by over a quarter at 17 of 48 sites of Ni and 12 of 44 of Ir, against 4% of all others."], "caution": "Some of these results are doubtful; see the notes after them.", "values": {"sites": {"Mg1": {"Vzz_1e21_V_per_m2": -1.3, "asymmetry": 0.74, "isotope": "25Mg", "quadrupole_coupling_size_MHz": 6.23, "highest_NQR_line_MHz": 1.72}, "Mg2": {"Vzz_1e21_V_per_m2": -0.88, "asymmetry": 0.6, "isotope": "25Mg", "quadrupole_coupling_size_MHz": 4.23, "highest_NQR_line_MHz": 1.2}, "Mg3": {"Vzz_1e21_V_per_m2": 0.56, "asymmetry": 0.12, "isotope": "25Mg", "quadrupole_coupling_size_MHz": 2.71, "highest_NQR_line_MHz": 0.811}, "Mg4": {"Vzz_1e21_V_per_m2": -1.03, "asymmetry": 0.08, "isotope": "25Mg", "quadrupole_coupling_size_MHz": 4.95, "highest_NQR_line_MHz": 1.48}, "Ni": {"Vzz_1e21_V_per_m2": -0.76, "asymmetry": 0.75, "isotope": "61Ni", "quadrupole_coupling_size_MHz": 2.98, "highest_NQR_line_MHz": 1.62}, "In": {"Vzz_1e21_V_per_m2": -7.27, "asymmetry": 0.89, "Vzz_axis": "at 39° to its shortest bond (to Mg)", "isotope": "115In", "quadrupole_coupling_size_MHz": 136, "highest_NQR_line_MHz": 21.1}}}, "structure": {"cell": {"a": 14.791, "b": 4.426, "c": 6.928, "beta": 113.1}, "sites": [["Mg", "4i", 0.1181, 0, 0.4723], ["Mg", "4i", 0.1826, 0, 0.9327], ["Mg", "4i", 0.3285, 0, 0.7463], ["Mg", "4i", 0.4604, 0, 0.2677], ["Ni", "4i", 0.2982, 0, 0.3355], ["In", "2a", 0, 0, 0]], "relaxed_in": "r²SCAN", "starting_structure": "a calculated one from the Alexandria database"}, "ground_state": {"method": "r²SCAN", "program": "our DFT code", "energy_above_hull_meV_per_atom": 40, "magnetic_order": "none"}, "notes_on_the_results": {"notes": ["By Löwdin's projections, In's p orbital along the axis of Vzz holds 1.35 electrons, and the two across it 1.23 each on average. These counts move charge from anions to cations, so they compare only between sites with like neighbours, and to about 0.03 electron. In our tests an imbalance of under 0.2 electron followed the gradient poorly.", "At Mg1, Mg2, Mg3, Mg4 and Ni, a coarser mesh of k-points may change the gradient by up to a quarter, or by 0.04 × 10²¹ V/m² where it is small.", "Where the asymmetry is near 1, Vzz's sign and axis say little."]}, "run_times": {"this_property": ["Our DFT code, r²SCAN single point with electric field gradients, 2 runs (11 atoms): 14 s (432 k-points) and 23 s (960 k-points) on 16 vCPUs (AMD EPYC).", "Our DFT code, r²SCAN single point (11 atoms, 432 k-points): 19 s on 16 vCPUs (AMD EPYC).", "Together these used 15 vCPU-minutes."]}}